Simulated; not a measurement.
{"material": "amorphous La₄₆Hf₃₈Si₁₆ oxynitride with 6% N", "nominal_atomic_percent": {"Hf": 13.98, "La": 16.92, "N": 3.79, "O": 59.42, "Si": 5.89}, "how_its_cells_were_made": "The learned potential PET-MAD-S 1.6 cooled 6 melts of about 100 atoms (starting temperature 4300 to 4500 K) at 94 to 99 K/ps, with its pressure corrected to DFT's, to 45% of their starting temperature, and then to 300 K in a few ps. VASP, in r²SCAN+rVV10 without spin, then relaxed each glass's atoms and volume at 0 K. Springs kept the hot anions from pairing. So fast a quench leaves more disorder than a real glass has, and the composition may really crystallise or unmix.", "cell": "Number 5 of 6. One cell's values scatter about the glass's.", "atoms_in_the_cell": {"Hf": 14, "La": 18, "N": 4, "O": 61, "Si": 6}, "structure": {"method": "A learned potential's quench, last relaxed in r²SCAN+rVV10 by our DFT code.", "cubic_cell_side_angstrom": 11.412, "positions_angstrom": {"Hf": [[8.15, 0.04, 6.52], [7.73, 0.35, 3.25], [10.36, 9.49, 8.26], [1.91, 6.4, 0.1], [2.69, 1.2, 11.15], [5.16, 6.96, 0.67], [0.19, 11.33, 6.09], [11.04, 1.82, 3.48], [4.42, 2.02, 4.6], [2.21, 10.84, 3.26], [8.93, 2.52, 1.38], [0.04, 2.86, 10.87], [8.84, 5.66, 11.38], [2.26, 3.37, 2.14]], "La": [[3.92, 4.1, 9.95], [5.35, 0.8, 8.76], [5.26, 11.18, 1.26], [10.88, 5.61, 8.6], [8.29, 2.86, 9.38], [8.81, 6.85, 5.97], [7.57, 9.38, 10.97], [9.8, 9.12, 3.45], [4.81, 5.23, 5.39], [1.25, 3.34, 6.22], [1.12, 8.11, 5.92], [6.47, 5.98, 8.72], [11.06, 11.19, 0.63], [3.42, 9.11, 9.77], [5.75, 3.72, 1.97], [5.78, 9.36, 4.65], [10.81, 5.38, 2.85], [8.25, 3.51, 5.51]], "N": [[8.64, 5.28, 9.4], [9.59, 0.7, 2.38], [10.24, 9.29, 10.27], [10.95, 6.51, 11.22]], "O": [[9.96, 11.4, 7.39], [3.89, 7.4, 4.39], [9.62, 3.28, 3.18], [3.81, 6.89, 10.54], [2.4, 10.42, 5.5], [1.39, 8.32, 11.09], [1.96, 3.41, 11.31], [4.08, 5.54, 7.87], [2.78, 1.31, 3.63], [0.82, 1.01, 10.47], [1.78, 1.03, 6.89], [7.49, 1.61, 7.55], [8.37, 1.28, 4.99], [7.93, 10.27, 4.78], [10.83, 8.88, 1.37], [1.58, 5.69, 6.86], [0.34, 11.27, 3.84], [7.09, 1.74, 1.85], [0.76, 9.96, 7.62], [1.88, 5.65, 9.45], [10.63, 7.11, 4.37], [1.69, 8.67, 3.49], [1.52, 5.25, 1.73], [6.03, 3.29, 4.49], [0.91, 3.56, 3.8], [3.98, 9.6, 2.98], [5.32, 8.93, 0.41], [8.18, 5.37, 3.97], [8.29, 9.36, 7.89], [4.33, 0.8, 6.19], [5.97, 8.75, 9.08], [3.8, 3.81, 3.32], [8.78, 6.73, 1.86], [2.07, 11.13, 1.3], [9.67, 1.7, 11.1], [10.57, 7.65, 7.49], [6.99, 6.79, 11.12], [4.42, 4.98, 0.63], [3.27, 7.33, 1.71], [3.59, 10.64, 8.0], [5.63, 0.4, 3.73], [6.45, 7.9, 6.62], [7.73, 4.0, 0.51], [6.28, 10.52, 6.97], [2.63, 7.8, 7.89], [10.24, 4.09, 0.63], [3.98, 11.19, 10.69], [7.6, 7.86, 3.95], [10.97, 3.33, 9.06], [6.9, 5.21, 6.57], [6.1, 3.59, 9.33], [7.38, 10.19, 2.0], [6.13, 6.23, 2.44], [9.96, 4.87, 6.43], [3.53, 3.37, 5.89], [10.67, 9.6, 5.53], [0.61, 2.06, 1.66], [3.47, 1.99, 9.45], [6.76, 0.0, 10.51], [3.87, 2.11, 1.14], [11.01, 1.81, 5.52]], "Si": [[3.18, 8.12, 3.12], [2.61, 6.21, 8.04], [6.68, 9.1, 7.68], [11.1, 8.21, 11.29], [7.63, 6.54, 3.01], [3.02, 11.39, 6.7]]}}, "density": {"method": "The volume that VASP's r²SCAN+rVV10 gave after the learned potential's quench.", "known_error": "It was 4% from the measured density (root mean square) in 45 oxide glasses and dense films.", "g_per_cm3": 6.93}, "thermal_conductivity": {"method": "Calculated by the harmonic theory of Allen and Feldman, in r²SCAN+rVV10 without spin, by our plane-wave PAW DFT code. That relaxed the cell's atoms again at its volume, to 0.003 eV/Å, and found its force constants by perturbation theory, at 500 eV and Γ. They were interpolated to 4×4×4 wavevectors, with the long-ranged forces of the Born charges. A mode's diffusivity sums its couplings to the others by the heat flux, and we gave that sum's delta function a Gaussian's standard deviation of 0.96 meV, which is four spacings of the lower half of the modes. The modes have Bose–Einstein statistics, and the structure is frozen at every temperature. Anharmonicity, the long free paths of sound waves, any electrons' heat and a film's interfaces are left out.", "known_error": "It usually reads low, and it failed its check on films. For about 55 bulk oxide glasses at room temperature, it gave a median 0.8 of the measured value, and 0.65 to 1.1 for eight in ten. About a quarter of those were measured as diffusivities, which we multiplied by our own heat capacities. For 19 oxide and nitride films the median was 0.8 too, but that range was 0.5 to 1.6, and it predicted the changes between one laboratory's films no better than assuming none. In–Zn and In–Ga–Zn oxides read 0.45 to 0.75, and no oxide of Hf or Zr could be checked. Other temperatures are nearly unchecked, and the cold values can be much lower still, as Si₃N₄'s was at 100 K.", "at_300_k_w_per_m_k": 0.661, "along_x_y_and_z_at_300_k_w_per_m_k": [0.654, 0.687, 0.641], "by_temperature_w_per_m_k": {"100 K": 0.356, "150 K": 0.476, "200 K": 0.561, "250 K": 0.62, "300 K": 0.661, "400 K": 0.711, "500 K": 0.738, "600 K": 0.755}}, "dielectric_response": {"method": "Perturbation theory in r²SCAN+rVV10 by our DFT code, on a shifted 2×2×2 mesh, with the ions' part from the harmonic modes at Γ. One soft mode can dominate that part in a cell.", "known_error": "These weren't themselves checked against measurements. In 356 oxide cells both constants were a median 2% above those of a method in VASP, whose static constant erred by about 25% against measured oxides. That one was 1.6 to 1.8 times too high for five of nine films with much La or Zr, and only 0.4 to 0.6 of the four highest measured constants, those of Nb₂O₅, SrTa₂O₆, LaLuO₃ and a bismuth borate.", "electronic_dielectric_constant": 4.11, "static_dielectric_constant": 20.8, "mean_born_charges_e": {"Hf": 4.61, "La": 4.12, "N": -2.97, "O": -2.4, "Si": 3.24}}, "run_times": ["r²SCAN+rVV10 relaxation, perturbation theory with a field and Allen–Feldman sums in our DFT code (103 atoms): 851 s on 16 vCPUs (AMD EPYC)."]}